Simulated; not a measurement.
{"title": "C₂H₅* + H* → C₂H₆(g), at two bonded surface atoms (In–C₂H₅ and P–H) on InP(111)A-2×2", "sort": "recombinative desorption", "process": "epitaxy on InP from the vapour, or its doping, pretreatment or contamination", "equation": "C₂H₅* + H* → C₂H₆(g)", "surface": "InP(111)A-2×2: one In vacancy in each 2×2 unit. It is clean but for the reacting site. The site is two bonded surface atoms (In and P), of which the first bears C₂H₅ and the second H. In the equation, * marks a group on the surface.", "series": [{"series": "recombinative desorption, as the face changes (reaction: C₂H₅* + H* → C₂H₆(g); crystal: InP; cover of the other sites: none)", "what_changes": "the face", "here": "(111)A-2×2, at two bonded surface atoms (In–C₂H₅ and P–H)"}, {"series": "recombinative desorption, as the reaction changes (crystal: InP; face: (111)A-2×2; cover of the other sites: none; site: two bonded surface atoms)", "what_changes": "the reaction", "here": "C₂H₅* + H* → C₂H₆(g), at two bonded surface atoms (In–C₂H₅ and P–H)"}, {"series": "recombinative desorption, as the crystal changes (reaction: C₂H₅* + H* → C₂H₆(g); face: (111)A-2×2; cover of the other sites: none; site: two bonded surface atoms)", "what_changes": "the crystal", "here": "InP, at two bonded surface atoms (In–C₂H₅ and P–H)"}], "method": {"slab": "The slab has 8 atomic layers, and was built at the bulk's r²SCAN+rVV10 lattice constants. Its lowest two layers are held, as is the underside's ending of H on three dangling bonds in four. The top's reconstruction and cover were chosen, and weren't tested against others. For this record DFT relaxed all but the 33 held atoms of the slab's 110 (In₄₅P₄₈C₂H₁₅), in a periodic cell of 14.42 by 14.42 Å at 60° (1.80 nm²) that is 30 Å high.", "dft": "Plane-wave PAW DFT in our DFT code, with a cutoff of 510 eV (around which the plane waves fade out), a 2×2 mesh of k-points shifted from Γ by 0.5 and 0.5 of a step, Gaussian smearing of 0.02 eV and a dipole correction. Each gas is one molecule in a box, at the same cutoff. Structures were converged on r²SCAN+rVV10's own forces, to 0.03 eV/Å unless a doubt says otherwise, by our optimiser, in which a learned potential only chooses the next point. Each energy is then a single point with a search for lower electronic states, magnetic ones included. The values in HSE06-D3(BJ), rev-vdW-DF2, RPBE and ωB97M-V are such single points on r²SCAN+rVV10's structures, and not those methods' own minima or saddles. RPBE has no dispersion term, so can put a state that dispersion binds, as it does a large adsorbed molecule, far too high.", "search": "Paths were searched with the potential PET-MAD (PET-MAD-S 1.6, learned from r²SCAN without spin), with D3(BJ) added. From 1 choice of reacting atoms it relaxed 112 poses with the bonds half made, tried to climb from 16 of them to saddles, and drove the bonds from 10 other starts, and found 9 paths, repeats included. 3 of the lowest paths were then tried in DFT. The record gives one that runs downhill from the gas if there is one, and otherwise the lowest, preferring those without side reactions. Each saddle has a negative curvature in DFT, and was followed down on both sides. A lower path, or another reaction altogether, may exist.", "zero_point_terms": "They are harmonic, from the vibrations of 14 atoms at and around the reacting bonds, with all the others held. Each is for r²SCAN+rVV10's own states, and needn't suit a method whose value is between others.", "warnings": "The optimiser's points go through the program's interface for dynamics, which can warn of a trajectory's energy whenever the search jumps to an unrelated structure. A real change of electronic state at a given structure shows against its single point, and is then listed as a doubt."}, "known_errors": ["This sort of step missed our check against measurements. Against 6 measured barriers to the desorption of H₂ from Si, Ge and diamond, and of HCl and HBr from Ge, with zero-point terms added and the lowest of our mechanisms for each, r²SCAN+rVV10 was off by 0.33 eV on average (15% of their mean size), and too high in 4. On the same structures the error was 0.34 eV (15%) in HSE06-D3(BJ), 0.43 eV (19%) in rev-vdW-DF2, 0.49 eV (21%) in RPBE. Of 8 differences over 0.3 eV between those cases, r²SCAN+rVV10 had the right sign in 8, and was off by 0.63 eV (39%) on average. Most of the references rest on desorption peaks with an assumed prefactor, and are uncertain by about 15%. The largest misses, on diamond, are each for one mechanism. ", "In 94 random steps of this kind, a second search with two to four times the tries found a path more than 0.1 eV lower, or one with no barrier, in 6, where barriers averaged 1.0 eV. Six slower ones hadn't ended, and neither search can find a mechanism that wasn't among its routes.", "On our structures, mostly of non-metals, VASP's single points repeated 133 of r²SCAN+rVV10's barriers to 0.008 eV on average (1% of their mean size), and 159 reaction energies to 0.012 eV (1%). A finer k-mesh moved such values by under 0.01 eV on average (under 1%), and by 0.17 eV at most.", "Energies are electronic ones, extrapolated to no smearing, with no zero-point, thermal or entropy terms and no spin–orbit coupling. They hold for this slab and coverage, and the slab's size wasn't varied for this case."], "doubts": ["Some of these results are doubtful; see the notes after them."], "reacting_bonds": {"site_and_mechanism": "the two groups join and leave", "bonds_to_form": ["C104–H103"], "bonds_to_break": ["In4–C104", "P13–H103"]}, "outcome": "One saddle was found on the path.", "values": [{"quantity": "barrier", "definition": "The energy of the saddle less that of the surface before the step. The path itself starts 0.55 eV above the latter, and no barrier between those two was calculated.", "eV": {"r²SCAN+rVV10": 1.61, "HSE06-D3(BJ)": 1.71, "rev-vdW-DF2": 1.54, "RPBE": 1.68, "ωB97M-V": 1.9}, "agreement": "The slab's 4 methods with dispersion span 0.36 eV, or 22% of r²SCAN+rVV10's value.", "zero_point_term_to_add_eV": {"r²SCAN+rVV10": -0.09}}, {"quantity": "reverse barrier", "definition": "The energy of the saddle less that of the path's end.", "eV": {"r²SCAN+rVV10": 2.15, "HSE06-D3(BJ)": 2.22, "rev-vdW-DF2": 2.13, "RPBE": 2.29, "ωB97M-V": 2.42}, "agreement": "The slab's 4 methods with dispersion span 0.29 eV, or 13% of r²SCAN+rVV10's value.", "zero_point_term_to_add_eV": {"r²SCAN+rVV10": -0.18}}, {"quantity": "reaction energy", "definition": "The energy of the products apart less that of the surface before the step. It's negative where the step releases energy. The surface after is the lowest of 2 relaxed forms.", "eV": {"r²SCAN+rVV10": -0.28, "HSE06-D3(BJ)": -0.23, "rev-vdW-DF2": -0.4, "RPBE": -0.76, "ωB97M-V": -0.24}, "agreement": "The slab's 4 methods with dispersion agree on the sign, and span 0.17 eV, or 61% of r²SCAN+rVV10's value. RPBE, without dispersion, has the same sign as r²SCAN+rVV10.", "zero_point_term_to_add_eV": {"r²SCAN+rVV10": 0.06}}, {"quantity": "reaction energy before anything leaves", "definition": "The energy of the path's end less that of the surface before the step.", "eV": {"r²SCAN+rVV10": -0.53, "HSE06-D3(BJ)": -0.52, "rev-vdW-DF2": -0.59, "RPBE": -0.61, "ωB97M-V": -0.52}, "agreement": "The slab's 4 methods with dispersion agree on the sign, and span 0.07 eV, or 13% of r²SCAN+rVV10's value. RPBE, without dispersion, has the same sign as r²SCAN+rVV10.", "zero_point_term_to_add_eV": {"r²SCAN+rVV10": 0.09}}, {"quantity": "desorption energy of what leaves", "definition": "The energy of the products apart less that of the path's end. It includes the surface's relaxation afterwards, and no barrier to it was searched for.", "eV": {"r²SCAN+rVV10": 0.25, "HSE06-D3(BJ)": 0.28, "rev-vdW-DF2": 0.19, "RPBE": -0.15, "ωB97M-V": 0.28}, "agreement": "The slab's 4 methods with dispersion agree on the sign, and span 0.09 eV, or 36% of r²SCAN+rVV10's value. RPBE, without dispersion, has the opposite sign to r²SCAN+rVV10.", "zero_point_term_to_add_eV": {"r²SCAN+rVV10": -0.02}}], "rate_constants": {"about": "log₁₀ of rates in s⁻¹ over one saddle at one site, by harmonic transition-state theory. Each takes its method's energies, and r²SCAN+rVV10's quantum vibrations of the atoms that the zero-point terms cover, with those under 50 cm⁻¹ raised to that. The spread is that of the methods with dispersion. It isn't the whole error, since tunnelling, other paths, anharmonic motion and the other atoms' entropy are left out. None is given where a barrier is too low for the theory, or from a molecule that the method binds by under 3kT. They haven't been checked against measurements, and aren't rates of growth or etching.", "tables": [{"of": "From the surface before the step over the saddle.", "rates": [{"celsius": 400, "log10_per_second": {"r²SCAN+rVV10": 1.5, "HSE06-D3(BJ)": 0.8, "rev-vdW-DF2": 2.1, "RPBE": 1.0, "ωB97M-V": -0.7}, "spread_in_decades": 2.8}, {"celsius": 550, "log10_per_second": {"r²SCAN+rVV10": 3.6, "HSE06-D3(BJ)": 3.0, "rev-vdW-DF2": 4.1, "RPBE": 3.2, "ωB97M-V": 1.8}, "spread_in_decades": 2.3}, {"celsius": 700, "log10_per_second": {"r²SCAN+rVV10": 5.1, "HSE06-D3(BJ)": 4.6, "rev-vdW-DF2": 5.5, "RPBE": 4.7, "ωB97M-V": 3.6}, "spread_in_decades": 1.9}]}, {"of": "Backwards from the path's end over the saddle. The molecule can desorb instead, so this doesn't rank gases by how readily they react.", "rates": [{"celsius": 400, "log10_per_second": {"r²SCAN+rVV10": -3.0, "HSE06-D3(BJ)": -3.6, "rev-vdW-DF2": null, "RPBE": null, "ωB97M-V": -5.1}}, {"celsius": 550, "log10_per_second": {"r²SCAN+rVV10": -0.3, "HSE06-D3(BJ)": -0.8, "rev-vdW-DF2": null, "RPBE": null, "ωB97M-V": -2.0}}, {"celsius": 700, "log10_per_second": {"r²SCAN+rVV10": null, "HSE06-D3(BJ)": 1.2, "rev-vdW-DF2": null, "RPBE": null, "ωB97M-V": 0.1}}]}]}, "states": {"about": "All of these are r²SCAN+rVV10's, unless a key names another method. An atom's number is its place in the cell, and a bonded neighbour is any atom within about 1.3 times the sum of the covalent radii, which at a saddle can be a mere contact. Energies count from the surface before the step, with any arriving gas far away. An imaginary wavenumber is from DFT's curvature along a direction that the optimiser's model gave, so its size is a lower limit. A slab's gap and edges are those of the whole thin slab at its k-points, surface states and underside included, so they aren't the material's own. Those points omit Γ, so they can overstate even the slab's gap, and serve only to compare states. Where a molecule has no bound empty level, its LUMO is a state of its box. The dipole is the whole cell's, and is positive where its positive end is on top.", "in_order": [{"state": "the surface before the step", "is": "a minimum", "energy_eV": 0.0, "lengths_Å": {"C104–H103": 4.3, "In4–C104": 2.19, "P13–H103": 1.42}, "bonded_neighbours_Å": {"In4": "C104 2.19, P17 2.55, P14 2.62, P13 2.62", "P13": "H103 1.42, In3 2.52, In25 2.57, In4 2.62", "H103": "P13 1.42", "C104": "H110 1.09, H109 1.09, C105 1.53, In4 2.19"}, "bader_charges_e": {"In4": 1.03, "P13": -0.17, "H103": -0.46, "C104": -0.3}, "gap_eV": {"r²SCAN+rVV10": 1.51, "HSE06-D3(BJ)": 1.9}, "band_edges_from_the_vacuum_eV": {"r²SCAN+rVV10": {"highest_filled": -4.54, "lowest_empty": -3.03}, "HSE06-D3(BJ)": {"highest_filled": -4.75, "lowest_empty": -2.85}}, "dipole_e_Å": 0.11}, {"state": "the path's start", "is": "a minimum", "energy_eV": 0.55, "lengths_Å": {"C104–H103": 3.85, "In4–C104": 2.18, "P13–H103": 1.44}}, {"state": "the saddle", "is": "a saddle", "energy_eV": 1.61, "lengths_Å": {"C104–H103": 1.66, "In4–C104": 2.38, "P13–H103": 1.65}, "angles_deg": {"In4–C104–H103": 55, "P13–H103–C104": 171}, "imaginary_wavenumber_per_cm": 1089, "bonded_neighbours_Å": {"In4": "H103 1.97, C104 2.38, P17 2.50, P14 2.57, P13 2.75", "P13": "H103 1.65, In3 2.49, In25 2.58, In4 2.75", "H103": "P13 1.65, In4 1.97", "C104": "H110 1.09, H109 1.10, C105 1.52, In4 2.38"}, "bader_charges_e": {"In4": 0.98, "P13": -0.7, "H103": 0.05, "C104": -0.32}, "gap_eV": {"r²SCAN+rVV10": 1.51, "HSE06-D3(BJ)": 1.9}, "dipole_e_Å": 0.2}, {"state": "the path's end", "is": "a minimum", "energy_eV": -0.53, "lengths_Å": {"C104–H103": 1.09, "In4–C104": 3.3, "P13–H103": 3.42}, "bonded_neighbours_Å": {"In4": "P13 2.50, P17 2.50, P14 2.59", "P13": "In3 2.50, In4 2.50, In25 2.59", "H103": "C104 1.09", "C104": "H110 1.09, H103 1.09, H109 1.09, C105 1.52"}, "bader_charges_e": {"In4": 0.86, "P13": -0.75, "H103": -0.02, "C104": 0.03}, "gap_eV": {"r²SCAN+rVV10": 1.5, "HSE06-D3(BJ)": 1.88}, "dipole_e_Å": 0.27}, {"state": "the surface after the step", "is": "a minimum", "bonded_neighbours_Å": {"In4": "P13 2.50, P17 2.50, P14 2.59", "P13": "In4 2.50, In3 2.50, In25 2.60"}, "bader_charges_e": {"In4": 0.82, "P13": -0.75}, "gap_eV": {"r²SCAN+rVV10": 1.49, "HSE06-D3(BJ)": 1.88}, "band_edges_from_the_vacuum_eV": {"r²SCAN+rVV10": {"highest_filled": -4.51, "lowest_empty": -3.01}, "HSE06-D3(BJ)": {"highest_filled": -4.69, "lowest_empty": -2.81}}, "dipole_e_Å": 0.15}, {"state": "the leaving gas", "is": "a molecule of C₂H₆", "lengths_Å": {"C104–H103": 1.09}, "bonded_neighbours_Å": {"H103": "C104 1.09", "C104": "H109 1.09, H103 1.09, H110 1.09, C105 1.52"}, "bader_charges_e": {"H103": -0.02, "C104": 0.06}, "homo_lumo_gap_eV": {"r²SCAN+rVV10": 8.37, "HSE06-D3(BJ)": 8.77}}]}, "structures": {"about": "Positions in Å of the reacting groups and the atoms that hold them, with the vacuum along +z. The slab is periodic in its plane, so two bonded atoms may be printed a cell apart. The minima and saddles are r²SCAN+rVV10's.", "the path's start": "In3 13.33 2.17 17.82; In4 9.50 4.51 18.60; P13 10.82 2.25 17.59; P14 7.14 4.18 17.61; P17 10.67 6.60 17.72; In25 10.79 2.04 15.02; H103 11.21 3.59 17.19; C104 9.76 4.09 20.73; C105 11.22 4.24 21.15; H106 11.37 4.02 22.21; H107 11.87 3.57 20.58; H108 11.58 5.26 20.97; H109 9.12 4.77 21.28; H110 9.40 3.07 20.90", "the saddle": "In3 13.18 2.23 17.80; In4 9.70 4.26 18.04; P13 10.74 1.74 17.63; P14 7.18 4.14 17.58; P17 10.71 6.53 17.72; In25 10.76 2.09 15.07; H103 10.15 2.56 18.93; C104 9.82 3.46 20.28; C105 11.21 3.47 20.89; H106 11.18 3.42 21.99; H107 11.80 2.62 20.55; H108 11.76 4.38 20.62; H109 9.24 4.33 20.61; H110 9.23 2.59 20.57", "the path's end": "In3 13.12 2.24 17.79; In4 9.79 4.16 17.80; P13 10.66 1.82 17.71; P14 7.21 4.16 17.61; P17 10.66 6.50 17.71; In25 10.79 2.04 15.13; H103 9.62 3.30 20.62; C104 9.99 4.22 21.09; C105 11.51 4.24 21.18; H106 11.87 5.16 21.64; H107 11.88 3.40 21.76; H108 11.96 4.17 20.18; H109 9.61 5.07 20.52; H110 9.53 4.27 22.08"}, "notes_on_the_results": {"doubts": ["The path's start lies 0.55 eV above the surface before the step. No path up to it was converged, so a higher saddle may lie there."]}, "run_times": ["relaxations with the learned potential PET-MAD and D3(BJ) (110 atoms): 37 s on 8 vCPUs (AMD EPYC).", "search for the step's paths with the learned potential PET-MAD and D3(BJ) (110 atoms): 1,434 s on 16 vCPUs (Intel Xeon).", "r²SCAN+rVV10 relaxation in our DFT code, with the learned potential PET-MAD choosing the steps, 3 runs (102 to 110 atoms): 104 to 235 s each on 16 vCPUs (AMD EPYC, Intel Xeon).", "r²SCAN+rVV10 single point in our DFT code, with a search for lower electronic states, 7 runs (102 to 110 atoms): 183 to 518 s each on 16 vCPUs (AMD EPYC, AMD EPYC 9755, Intel Xeon, Intel Xeon Platinum 8488C).", "r²SCAN+rVV10 search for saddles and their ends in our DFT code, with the learned potential PET-MAD choosing the steps (110 atoms): 2,120 s on 16 vCPUs (AMD EPYC).", "r²SCAN+rVV10 relaxation of a molecule in our DFT code, with the learned potential PET-MAD choosing the steps (8 atoms): 15 s on 8 vCPUs (AMD EPYC).", "r²SCAN+rVV10 single point of a molecule in our DFT code, with a search for lower electronic states (8 atoms): 27 s on 8 vCPUs (AMD EPYC 9755).", "rev-vdW-DF2 single point of a molecule in our DFT code, with a search for lower electronic states (8 atoms): 12 s on 8 vCPUs (AMD EPYC).", "RPBE single point of a molecule in our DFT code, with a search for lower electronic states (8 atoms): 7 s on 8 vCPUs (AMD EPYC).", "HSE06-D3(BJ) single point of a molecule in our DFT code, with a search for lower electronic states (8 atoms): 15 s on 8 vCPUs (AMD EPYC 9755).", "ωB97M-V single point of a molecule in our DFT code, with a search for lower electronic states (8 atoms): 37 s on 8 vCPUs (AMD EPYC).", "rev-vdW-DF2 single point in our DFT code, with a search for lower electronic states (110 atoms): 264 s on 16 vCPUs (AMD EPYC 9755).", "RPBE single point in our DFT code, with a search for lower electronic states (110 atoms): 152 s on 16 vCPUs (AMD EPYC).", "HSE06-D3(BJ) single point in our DFT code, with a search for lower electronic states (110 atoms): 34 s on one H100.", "ωB97M-V single point in our DFT code, with a search for lower electronic states (110 atoms): 118 s on one H100.", "rev-vdW-DF2 single points on 3 structures in our DFT code, with a search for lower electronic states (110 atoms): 702 s on 16 vCPUs (Intel Xeon).", "RPBE single points on 3 structures in our DFT code, with a search for lower electronic states (110 atoms): 395 s on 16 vCPUs (Intel Xeon).", "HSE06-D3(BJ) single points on 3 structures in our DFT code, with a search for lower electronic states (110 atoms): 89 s on one H100.", "ωB97M-V single points on 3 structures in our DFT code, with a search for lower electronic states (110 atoms): 331 s on one H100.", "r²SCAN+rVV10 force constants by finite differences in our DFT code, 4 runs (102 to 110 atoms): 1,902 to 4,934 s each on 16 vCPUs (AMD EPYC 9755, Intel Xeon).", "r²SCAN+rVV10 force constants by finite differences in our DFT code (8 atoms): 99 s on 8 vCPUs (AMD EPYC)."]}